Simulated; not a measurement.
{"series": "H at the O vacancy of amorphous InGaZnO₄ in a stack of amorphous Al₂O₃ on amorphous InGaZnO₄, by its depth at interface 1, amorphous InGaZnO₄ under amorphous Al₂O₃", "what_changes": "its depth, and with it the local bonds and strain, which differ from site to site", "about": "These values are gathered from the members' own records, and the series may have further members that aren't given here. A pair of members is compared in the methods that have both. The methods disagree on it if two put it in opposite orders, each by more than any stated margin, and it's otherwise too close to tell if one is within that margin. Signs are counted likewise. A percentage is null where the mean size is within the margin. Agreement between methods doesn't show that they're right.", "quantities": [{"quantity": "the binding energy against the free atoms or radicals, in eV, with the Fermi level at mid-gap in amorphous InGaZnO₄", "methods_and_checks": ["Plane-wave PAW DFT, with waves that fade out about a cutoff of 510 eV and end at 561, the one k-point (¼, ¼, ¼) and 0.01 eV of Gaussian smearing. The meta-GGA r²SCAN and the screened hybrid HSE06 each relaxed all the atoms, at a fixed lattice. The learned potential PET-MAD proposed the forms. Each defect is in its lowest held charge, and a group such as OH is whole unless a note says otherwise. A layer's band edges are calculated apart, in the same functional on a k-mesh, and lined up by the potential at its inner atoms. They are the bulk material's, and lack a thin layer's confinement, though a monolayer's are those of the lone sheet. A crystal's have r²SCAN's shift from spin–orbit coupling, which nothing else has, and a glass's lie in the tails of its bands. Against 10 measured activation energies of H₂'s reaction with dangling bonds and of the H's loss, with zero-point terms, HSE06 was 0.35 eV off on average (16% of their size). That missed our marks, but beat predicting no change between like cases. The others' mean misses were: HISS 0.36 eV (17%), r²SCAN 0.39 eV (18%). At the Si and Ge of a channel, its barriers counted from H₂ in the gas were on average 0.33 eV too low (21%), and its energies to free an H atom 0.48 eV too high (18%). Some of the measured barriers count from H₂ dissolved in the oxide, which could move that first error by 0.1 eV (6%) either way. Those are all in Si, SiGe, SiC or SiO₂, and no other material's, passivant's or step's energy was checked. r²SCAN's anharmonic X–H stretches were on average 2.6% from 12 measured ones, some of them on free surfaces. That failed our check, as it did no better between like cases than predicting no change. Against 10 measured levels of dangling bonds at Si and SiC under SiO₂, HSE06 was 0.58 eV off on average (28% of the gap). That failed our check, as it did no better between like cases than predicting no change. On Si its +1/0 levels were on average 0.31 eV too low (28%), and its 0/−1 levels 0.13 eV too high (12%). On SiC those of a C adatom over a second-layer C, which may not be the measured centre, were 2.01 eV too high (62%). Against 46 measured levels of main-group defects in bulk crystals, placed in the middle of such stacks' channels, HSE06 gave a value for 43, and was 0.13 eV off on average (7% of the gap). That missed our marks, but beat predicting no change between like cases. Against 24 measured levels of transition metals placed likewise, HSE06 was 0.18 eV off on average (13% of the gap). That passed our check. Against 9 measured levels in insulators, which are less surely assigned, HSE06 gave a value for 7, and was 0.54 eV off on average (8% of the insulator's calculated gap), mostly too low. That missed our marks, but beat predicting no change between like cases. Against 36 measured valence offsets at insulators, HSE06 was 0.73 eV off on average (36% of their size), mostly too low. That missed our marks, but beat predicting no change between like cases. HSE06's isotropic hyperfine couplings were a median of 22% from 9 measured ones. That missed our marks, but beat predicting no change between like cases. For amorphous Al₂O₃ on amorphous InGaZnO₄, the HSE06 barrier for holes from amorphous InGaZnO₄ into amorphous Al₂O₃, as a mean over its interfaces, is 1.21 eV (127%) under one laboratory's measurement, and has the opposite sign, so which side's band edge is the higher is probably wrong here."], "members": [{"member": "at a depth of 0.2 Å (O216, which was bonded to one Al, one Ga and one Zn)", "note": "At mid-gap HSE06 has the charge +2 when bare, and +3 with the passivant. In HSE06's charge +3 the passivant has left the vacancy's neighbours, and bonds only to O266. That charge's energies and levels are those of the open vacancy with the passivant beside it. In HSE06's charge +2 the passivant has left the vacancy's neighbours, and bonds only to O106. That charge's energies and levels are those of the open vacancy with the passivant beside it. Bare: In r²SCAN charge +2 lies 0.15 eV lower, by its relaxation alone, once the defect has moved to a site nearby, which isn't counted here.", "HSE06": 3.63, "HISS": 3.83, "r²SCAN": 3.28}, {"member": "at a depth of 1.5 Å (O117, which was bonded to two In and one Ga)", "note": "At mid-gap HSE06 has the charge +2 when bare, and +3 with the passivant. In HSE06's charge +3 the passivant has left the vacancy's neighbours, and bonds only to O130. That charge's energies and levels are those of the open vacancy with the passivant beside it. Bare: In r²SCAN charge +2 lies 1.20 eV lower, by its relaxation alone, once the defect has moved to a site nearby, which isn't counted here. With the passivant: In r²SCAN charge +3 lies 0.25 eV lower, by its relaxation alone, once the defect has moved to a site nearby, which isn't counted here.", "HSE06": 4.32, "HISS": 4.62, "r²SCAN": 3.9}, {"member": "at a depth of 2.4 Å (O74, which was bonded to two Ga and one Zn)", "note": "At mid-gap HSE06 has the charge +2 when bare, and +3 with the passivant. In HSE06's charge +3 the passivant has left the vacancy's neighbours, and bonds only to O268. That charge's energies and levels are those of the open vacancy with the passivant beside it. In HSE06's charge +2 the passivant has left the vacancy's neighbours, and bonds only to O268. That charge's energies and levels are those of the open vacancy with the passivant beside it. Bare: In r²SCAN charge +2 lies 0.78 eV lower, by its relaxation alone, once the defect has moved to a site nearby, which isn't counted here. With the passivant: In r²SCAN charge +3 lies 0.44 eV lower, by its relaxation alone, once the defect has moved to a site nearby, which isn't counted here. With the passivant: In HSE06 these atoms have left their sites in the clean stack, by up to 2.1 Å: in charge +3, O268. The energies and levels of such a charge include that rearrangement. With the passivant: In HSE06's charge +3 the stack has rebonded well beyond the defect, and an atom over 5 Å away has moved by over 1 Å. Its energy and levels include that rearrangement."}, {"member": "at a depth of 6.4 Å (O75, which was bonded to two In and two Zn)", "note": "At mid-gap HSE06 has the charge +2 when bare, and +3 with the passivant. In HSE06's charge +3 the passivant has left the vacancy's neighbours, and bonds only to O206. The vacancy has itself moved or spread, so that charge's energies and levels include a rearrangement, which the bare defect's may lack. Bare: In HSE06's charge +2 every held start rebonded, so that the defect left the site at which it was made, or spread into the glass. A level to a charge that stayed includes that rearrangement, which needn't be undone when the carrier returns. With the passivant: In HSE06 these atoms have left their sites in the clean stack, by up to 2.2 Å: in charge +3, In30, O237 and O243. The energies and levels of such a charge include that rearrangement. With the passivant: In HSE06's charge +3 the stack has rebonded well beyond the defect, and an atom over 5 Å away has moved by over 1 Å. Its energy and levels include that rearrangement.", "HSE06": 4.2, "HISS": 4.6, "r²SCAN": 3.71}]}, {"quantity": "the energy that passivation takes up, in eV, with atoms exchanged with their elements and the Fermi level at mid-gap in amorphous InGaZnO₄", "methods_and_checks": ["Plane-wave PAW DFT, with waves that fade out about a cutoff of 510 eV and end at 561, the one k-point (¼, ¼, ¼) and 0.01 eV of Gaussian smearing. The meta-GGA r²SCAN and the screened hybrid HSE06 each relaxed all the atoms, at a fixed lattice. The learned potential PET-MAD proposed the forms. Each defect is in its lowest held charge, and a group such as OH is whole unless a note says otherwise. A layer's band edges are calculated apart, in the same functional on a k-mesh, and lined up by the potential at its inner atoms. They are the bulk material's, and lack a thin layer's confinement, though a monolayer's are those of the lone sheet. A crystal's have r²SCAN's shift from spin–orbit coupling, which nothing else has, and a glass's lie in the tails of its bands. Against 10 measured activation energies of H₂'s reaction with dangling bonds and of the H's loss, with zero-point terms, HSE06 was 0.35 eV off on average (16% of their size). That missed our marks, but beat predicting no change between like cases. The others' mean misses were: HISS 0.36 eV (17%), r²SCAN 0.39 eV (18%). At the Si and Ge of a channel, its barriers counted from H₂ in the gas were on average 0.33 eV too low (21%), and its energies to free an H atom 0.48 eV too high (18%). Some of the measured barriers count from H₂ dissolved in the oxide, which could move that first error by 0.1 eV (6%) either way. Those are all in Si, SiGe, SiC or SiO₂, and no other material's, passivant's or step's energy was checked. r²SCAN's anharmonic X–H stretches were on average 2.6% from 12 measured ones, some of them on free surfaces. That failed our check, as it did no better between like cases than predicting no change. Against 10 measured levels of dangling bonds at Si and SiC under SiO₂, HSE06 was 0.58 eV off on average (28% of the gap). That failed our check, as it did no better between like cases than predicting no change. On Si its +1/0 levels were on average 0.31 eV too low (28%), and its 0/−1 levels 0.13 eV too high (12%). On SiC those of a C adatom over a second-layer C, which may not be the measured centre, were 2.01 eV too high (62%). Against 46 measured levels of main-group defects in bulk crystals, placed in the middle of such stacks' channels, HSE06 gave a value for 43, and was 0.13 eV off on average (7% of the gap). That missed our marks, but beat predicting no change between like cases. Against 24 measured levels of transition metals placed likewise, HSE06 was 0.18 eV off on average (13% of the gap). That passed our check. Against 9 measured levels in insulators, which are less surely assigned, HSE06 gave a value for 7, and was 0.54 eV off on average (8% of the insulator's calculated gap), mostly too low. That missed our marks, but beat predicting no change between like cases. Against 36 measured valence offsets at insulators, HSE06 was 0.73 eV off on average (36% of their size), mostly too low. That missed our marks, but beat predicting no change between like cases. HSE06's isotropic hyperfine couplings were a median of 22% from 9 measured ones. That missed our marks, but beat predicting no change between like cases. For amorphous Al₂O₃ on amorphous InGaZnO₄, the HSE06 barrier for holes from amorphous InGaZnO₄ into amorphous Al₂O₃, as a mean over its interfaces, is 1.21 eV (127%) under one laboratory's measurement, and has the opposite sign, so which side's band edge is the higher is probably wrong here."], "members": [{"member": "at a depth of 0.2 Å (O216, which was bonded to one Al, one Ga and one Zn)", "note": "At mid-gap HSE06 has the charge +2 when bare, and +3 with the passivant. In HSE06's charge +3 the passivant has left the vacancy's neighbours, and bonds only to O266. That charge's energies and levels are those of the open vacancy with the passivant beside it. In HSE06's charge +2 the passivant has left the vacancy's neighbours, and bonds only to O106. That charge's energies and levels are those of the open vacancy with the passivant beside it. Bare: In r²SCAN charge +2 lies 0.15 eV lower, by its relaxation alone, once the defect has moved to a site nearby, which isn't counted here.", "HSE06": -1.37, "r²SCAN": -0.94}, {"member": "at a depth of 1.5 Å (O117, which was bonded to two In and one Ga)", "note": "At mid-gap HSE06 has the charge +2 when bare, and +3 with the passivant. In HSE06's charge +3 the passivant has left the vacancy's neighbours, and bonds only to O130. That charge's energies and levels are those of the open vacancy with the passivant beside it. Bare: In r²SCAN charge +2 lies 1.20 eV lower, by its relaxation alone, once the defect has moved to a site nearby, which isn't counted here. With the passivant: In r²SCAN charge +3 lies 0.25 eV lower, by its relaxation alone, once the defect has moved to a site nearby, which isn't counted here."}, {"member": "at a depth of 2.4 Å (O74, which was bonded to two Ga and one Zn)", "note": "At mid-gap HSE06 has the charge +2 when bare, and +3 with the passivant. In HSE06's charge +3 the passivant has left the vacancy's neighbours, and bonds only to O268. That charge's energies and levels are those of the open vacancy with the passivant beside it. In HSE06's charge +2 the passivant has left the vacancy's neighbours, and bonds only to O268. That charge's energies and levels are those of the open vacancy with the passivant beside it. Bare: In r²SCAN charge +2 lies 0.78 eV lower, by its relaxation alone, once the defect has moved to a site nearby, which isn't counted here. With the passivant: In r²SCAN charge +3 lies 0.44 eV lower, by its relaxation alone, once the defect has moved to a site nearby, which isn't counted here. With the passivant: In HSE06 these atoms have left their sites in the clean stack, by up to 2.1 Å: in charge +3, O268. The energies and levels of such a charge include that rearrangement. With the passivant: In HSE06's charge +3 the stack has rebonded well beyond the defect, and an atom over 5 Å away has moved by over 1 Å. Its energy and levels include that rearrangement."}, {"member": "at a depth of 6.4 Å (O75, which was bonded to two In and two Zn)", "note": "At mid-gap HSE06 has the charge +2 when bare, and +3 with the passivant. In HSE06's charge +3 the passivant has left the vacancy's neighbours, and bonds only to O206. The vacancy has itself moved or spread, so that charge's energies and levels include a rearrangement, which the bare defect's may lack. Bare: In HSE06's charge +2 every held start rebonded, so that the defect left the site at which it was made, or spread into the glass. A level to a charge that stayed includes that rearrangement, which needn't be undone when the carrier returns. With the passivant: In HSE06 these atoms have left their sites in the clean stack, by up to 2.2 Å: in charge +3, In30, O237 and O243. The energies and levels of such a charge include that rearrangement. With the passivant: In HSE06's charge +3 the stack has rebonded well beyond the defect, and an atom over 5 Å away has moved by over 1 Å. Its energy and levels include that rearrangement.", "HSE06": -1.93, "HISS": -2.34, "r²SCAN": -1.38}]}, {"quantity": "the level +3/+2 with the passivant, in eV over the valence edge of amorphous InGaZnO₄", "methods_and_checks": ["Plane-wave PAW DFT, with waves that fade out about a cutoff of 510 eV and end at 561, the one k-point (¼, ¼, ¼) and 0.01 eV of Gaussian smearing. The meta-GGA r²SCAN and the screened hybrid HSE06 each relaxed all the atoms, at a fixed lattice. The learned potential PET-MAD proposed the forms. Each defect is in its lowest held charge, and a group such as OH is whole unless a note says otherwise. A layer's band edges are calculated apart, in the same functional on a k-mesh, and lined up by the potential at its inner atoms. They are the bulk material's, and lack a thin layer's confinement, though a monolayer's are those of the lone sheet. A crystal's have r²SCAN's shift from spin–orbit coupling, which nothing else has, and a glass's lie in the tails of its bands. Against 10 measured activation energies of H₂'s reaction with dangling bonds and of the H's loss, with zero-point terms, HSE06 was 0.35 eV off on average (16% of their size). That missed our marks, but beat predicting no change between like cases. The others' mean misses were: HISS 0.36 eV (17%), r²SCAN 0.39 eV (18%). At the Si and Ge of a channel, its barriers counted from H₂ in the gas were on average 0.33 eV too low (21%), and its energies to free an H atom 0.48 eV too high (18%). Some of the measured barriers count from H₂ dissolved in the oxide, which could move that first error by 0.1 eV (6%) either way. Those are all in Si, SiGe, SiC or SiO₂, and no other material's, passivant's or step's energy was checked. r²SCAN's anharmonic X–H stretches were on average 2.6% from 12 measured ones, some of them on free surfaces. That failed our check, as it did no better between like cases than predicting no change. Against 10 measured levels of dangling bonds at Si and SiC under SiO₂, HSE06 was 0.58 eV off on average (28% of the gap). That failed our check, as it did no better between like cases than predicting no change. On Si its +1/0 levels were on average 0.31 eV too low (28%), and its 0/−1 levels 0.13 eV too high (12%). On SiC those of a C adatom over a second-layer C, which may not be the measured centre, were 2.01 eV too high (62%). Against 46 measured levels of main-group defects in bulk crystals, placed in the middle of such stacks' channels, HSE06 gave a value for 43, and was 0.13 eV off on average (7% of the gap). That missed our marks, but beat predicting no change between like cases. Against 24 measured levels of transition metals placed likewise, HSE06 was 0.18 eV off on average (13% of the gap). That passed our check. Against 9 measured levels in insulators, which are less surely assigned, HSE06 gave a value for 7, and was 0.54 eV off on average (8% of the insulator's calculated gap), mostly too low. That missed our marks, but beat predicting no change between like cases. Against 36 measured valence offsets at insulators, HSE06 was 0.73 eV off on average (36% of their size), mostly too low. That missed our marks, but beat predicting no change between like cases. HSE06's isotropic hyperfine couplings were a median of 22% from 9 measured ones. That missed our marks, but beat predicting no change between like cases. For amorphous Al₂O₃ on amorphous InGaZnO₄, the HSE06 barrier for holes from amorphous InGaZnO₄ into amorphous Al₂O₃, as a mean over its interfaces, is 1.21 eV (127%) under one laboratory's measurement, and has the opposite sign, so which side's band edge is the higher is probably wrong here."], "members": [{"member": "at a depth of 0.2 Å (O216, which was bonded to one Al, one Ga and one Zn)", "note": "In HSE06 these two charges are never the lowest together. In HSE06's charge +3 the passivant has left the vacancy's neighbours, and bonds only to O266. That charge's energies and levels are those of the open vacancy with the passivant beside it. In HSE06's charge +2 the passivant has left the vacancy's neighbours, and bonds only to O106. That charge's energies and levels are those of the open vacancy with the passivant beside it. Bare: In r²SCAN charge +2 lies 0.15 eV lower, by its relaxation alone, once the defect has moved to a site nearby, which isn't counted here.", "HSE06": 3.34, "HISS": 4.12, "TASK": 2.28, "r²SCAN": 2.3}, {"member": "at a depth of 2.4 Å (O74, which was bonded to two Ga and one Zn)", "note": "In HSE06 these two charges are never the lowest together. In HSE06's charge +3 the passivant has left the vacancy's neighbours, and bonds only to O268. That charge's energies and levels are those of the open vacancy with the passivant beside it. In HSE06's charge +2 the passivant has left the vacancy's neighbours, and bonds only to O268. That charge's energies and levels are those of the open vacancy with the passivant beside it. Bare: In r²SCAN charge +2 lies 0.78 eV lower, by its relaxation alone, once the defect has moved to a site nearby, which isn't counted here. With the passivant: In r²SCAN charge +3 lies 0.44 eV lower, by its relaxation alone, once the defect has moved to a site nearby, which isn't counted here. With the passivant: In HSE06 these atoms have left their sites in the clean stack, by up to 2.1 Å: in charge +3, O268. The energies and levels of such a charge include that rearrangement. With the passivant: In HSE06's charge +3 the stack has rebonded well beyond the defect, and an atom over 5 Å away has moved by over 1 Å. Its energy and levels include that rearrangement."}]}, {"quantity": "the level +3/+1 with the passivant, in eV over the valence edge of amorphous InGaZnO₄", "methods_and_checks": ["Plane-wave PAW DFT, with waves that fade out about a cutoff of 510 eV and end at 561, the one k-point (¼, ¼, ¼) and 0.01 eV of Gaussian smearing. The meta-GGA r²SCAN and the screened hybrid HSE06 each relaxed all the atoms, at a fixed lattice. The learned potential PET-MAD proposed the forms. Each defect is in its lowest held charge, and a group such as OH is whole unless a note says otherwise. A layer's band edges are calculated apart, in the same functional on a k-mesh, and lined up by the potential at its inner atoms. They are the bulk material's, and lack a thin layer's confinement, though a monolayer's are those of the lone sheet. A crystal's have r²SCAN's shift from spin–orbit coupling, which nothing else has, and a glass's lie in the tails of its bands. Against 10 measured activation energies of H₂'s reaction with dangling bonds and of the H's loss, with zero-point terms, HSE06 was 0.35 eV off on average (16% of their size). That missed our marks, but beat predicting no change between like cases. The others' mean misses were: HISS 0.36 eV (17%), r²SCAN 0.39 eV (18%). At the Si and Ge of a channel, its barriers counted from H₂ in the gas were on average 0.33 eV too low (21%), and its energies to free an H atom 0.48 eV too high (18%). Some of the measured barriers count from H₂ dissolved in the oxide, which could move that first error by 0.1 eV (6%) either way. Those are all in Si, SiGe, SiC or SiO₂, and no other material's, passivant's or step's energy was checked. r²SCAN's anharmonic X–H stretches were on average 2.6% from 12 measured ones, some of them on free surfaces. That failed our check, as it did no better between like cases than predicting no change. Against 10 measured levels of dangling bonds at Si and SiC under SiO₂, HSE06 was 0.58 eV off on average (28% of the gap). That failed our check, as it did no better between like cases than predicting no change. On Si its +1/0 levels were on average 0.31 eV too low (28%), and its 0/−1 levels 0.13 eV too high (12%). On SiC those of a C adatom over a second-layer C, which may not be the measured centre, were 2.01 eV too high (62%). Against 46 measured levels of main-group defects in bulk crystals, placed in the middle of such stacks' channels, HSE06 gave a value for 43, and was 0.13 eV off on average (7% of the gap). That missed our marks, but beat predicting no change between like cases. Against 24 measured levels of transition metals placed likewise, HSE06 was 0.18 eV off on average (13% of the gap). That passed our check. Against 9 measured levels in insulators, which are less surely assigned, HSE06 gave a value for 7, and was 0.54 eV off on average (8% of the insulator's calculated gap), mostly too low. That missed our marks, but beat predicting no change between like cases. Against 36 measured valence offsets at insulators, HSE06 was 0.73 eV off on average (36% of their size), mostly too low. That missed our marks, but beat predicting no change between like cases. HSE06's isotropic hyperfine couplings were a median of 22% from 9 measured ones. That missed our marks, but beat predicting no change between like cases. For amorphous Al₂O₃ on amorphous InGaZnO₄, the HSE06 barrier for holes from amorphous InGaZnO₄ into amorphous Al₂O₃, as a mean over its interfaces, is 1.21 eV (127%) under one laboratory's measurement, and has the opposite sign, so which side's band edge is the higher is probably wrong here."], "members": [{"member": "at a depth of 0.2 Å (O216, which was bonded to one Al, one Ga and one Zn)", "note": "In HSE06's charge +3 the passivant has left the vacancy's neighbours, and bonds only to O266. That charge's energies and levels are those of the open vacancy with the passivant beside it. In HSE06's charge +2 the passivant has left the vacancy's neighbours, and bonds only to O106. That charge's energies and levels are those of the open vacancy with the passivant beside it. Bare: In r²SCAN charge +2 lies 0.15 eV lower, by its relaxation alone, once the defect has moved to a site nearby, which isn't counted here.", "HSE06": 2.32, "HISS": 2.89, "TASK": 1.25}, {"member": "at a depth of 1.5 Å (O117, which was bonded to two In and one Ga)", "note": "In HSE06's charge +3 the passivant has left the vacancy's neighbours, and bonds only to O130. That charge's energies and levels are those of the open vacancy with the passivant beside it. Bare: In r²SCAN charge +2 lies 1.20 eV lower, by its relaxation alone, once the defect has moved to a site nearby, which isn't counted here. With the passivant: In r²SCAN charge +3 lies 0.25 eV lower, by its relaxation alone, once the defect has moved to a site nearby, which isn't counted here.", "HSE06": 2.68, "HISS": 3.24, "TASK": 1.59, "r²SCAN": 1.71}, {"member": "at a depth of 2.4 Å (O74, which was bonded to two Ga and one Zn)", "note": "In HSE06's charge +3 the passivant has left the vacancy's neighbours, and bonds only to O268. That charge's energies and levels are those of the open vacancy with the passivant beside it. In HSE06's charge +2 the passivant has left the vacancy's neighbours, and bonds only to O268. That charge's energies and levels are those of the open vacancy with the passivant beside it. Bare: In r²SCAN charge +2 lies 0.78 eV lower, by its relaxation alone, once the defect has moved to a site nearby, which isn't counted here. With the passivant: In r²SCAN charge +3 lies 0.44 eV lower, by its relaxation alone, once the defect has moved to a site nearby, which isn't counted here. With the passivant: In HSE06 these atoms have left their sites in the clean stack, by up to 2.1 Å: in charge +3, O268. The energies and levels of such a charge include that rearrangement. With the passivant: In HSE06's charge +3 the stack has rebonded well beyond the defect, and an atom over 5 Å away has moved by over 1 Å. Its energy and levels include that rearrangement."}]}, {"quantity": "the level +2/+1 with the passivant, in eV over the valence edge of amorphous InGaZnO₄", "methods_and_checks": ["Plane-wave PAW DFT, with waves that fade out about a cutoff of 510 eV and end at 561, the one k-point (¼, ¼, ¼) and 0.01 eV of Gaussian smearing. The meta-GGA r²SCAN and the screened hybrid HSE06 each relaxed all the atoms, at a fixed lattice. The learned potential PET-MAD proposed the forms. Each defect is in its lowest held charge, and a group such as OH is whole unless a note says otherwise. A layer's band edges are calculated apart, in the same functional on a k-mesh, and lined up by the potential at its inner atoms. They are the bulk material's, and lack a thin layer's confinement, though a monolayer's are those of the lone sheet. A crystal's have r²SCAN's shift from spin–orbit coupling, which nothing else has, and a glass's lie in the tails of its bands. Against 10 measured activation energies of H₂'s reaction with dangling bonds and of the H's loss, with zero-point terms, HSE06 was 0.35 eV off on average (16% of their size). That missed our marks, but beat predicting no change between like cases. The others' mean misses were: HISS 0.36 eV (17%), r²SCAN 0.39 eV (18%). At the Si and Ge of a channel, its barriers counted from H₂ in the gas were on average 0.33 eV too low (21%), and its energies to free an H atom 0.48 eV too high (18%). Some of the measured barriers count from H₂ dissolved in the oxide, which could move that first error by 0.1 eV (6%) either way. Those are all in Si, SiGe, SiC or SiO₂, and no other material's, passivant's or step's energy was checked. r²SCAN's anharmonic X–H stretches were on average 2.6% from 12 measured ones, some of them on free surfaces. That failed our check, as it did no better between like cases than predicting no change. Against 10 measured levels of dangling bonds at Si and SiC under SiO₂, HSE06 was 0.58 eV off on average (28% of the gap). That failed our check, as it did no better between like cases than predicting no change. On Si its +1/0 levels were on average 0.31 eV too low (28%), and its 0/−1 levels 0.13 eV too high (12%). On SiC those of a C adatom over a second-layer C, which may not be the measured centre, were 2.01 eV too high (62%). Against 46 measured levels of main-group defects in bulk crystals, placed in the middle of such stacks' channels, HSE06 gave a value for 43, and was 0.13 eV off on average (7% of the gap). That missed our marks, but beat predicting no change between like cases. Against 24 measured levels of transition metals placed likewise, HSE06 was 0.18 eV off on average (13% of the gap). That passed our check. Against 9 measured levels in insulators, which are less surely assigned, HSE06 gave a value for 7, and was 0.54 eV off on average (8% of the insulator's calculated gap), mostly too low. That missed our marks, but beat predicting no change between like cases. Against 36 measured valence offsets at insulators, HSE06 was 0.73 eV off on average (36% of their size), mostly too low. That missed our marks, but beat predicting no change between like cases. HSE06's isotropic hyperfine couplings were a median of 22% from 9 measured ones. That missed our marks, but beat predicting no change between like cases. For amorphous Al₂O₃ on amorphous InGaZnO₄, the HSE06 barrier for holes from amorphous InGaZnO₄ into amorphous Al₂O₃, as a mean over its interfaces, is 1.21 eV (127%) under one laboratory's measurement, and has the opposite sign, so which side's band edge is the higher is probably wrong here."], "members": [{"member": "at a depth of 0.2 Å (O216, which was bonded to one Al, one Ga and one Zn)", "note": "In HSE06 these two charges are never the lowest together. In HSE06's charge +3 the passivant has left the vacancy's neighbours, and bonds only to O266. That charge's energies and levels are those of the open vacancy with the passivant beside it. In HSE06's charge +2 the passivant has left the vacancy's neighbours, and bonds only to O106. That charge's energies and levels are those of the open vacancy with the passivant beside it. Bare: In r²SCAN charge +2 lies 0.15 eV lower, by its relaxation alone, once the defect has moved to a site nearby, which isn't counted here.", "HSE06": 1.29, "HISS": 1.67, "TASK": 0.22, "r²SCAN": 0.39}, {"member": "at a depth of 2.4 Å (O74, which was bonded to two Ga and one Zn)", "note": "In HSE06 these two charges are never the lowest together. In HSE06's charge +3 the passivant has left the vacancy's neighbours, and bonds only to O268. That charge's energies and levels are those of the open vacancy with the passivant beside it. In HSE06's charge +2 the passivant has left the vacancy's neighbours, and bonds only to O268. That charge's energies and levels are those of the open vacancy with the passivant beside it. Bare: In r²SCAN charge +2 lies 0.78 eV lower, by its relaxation alone, once the defect has moved to a site nearby, which isn't counted here. With the passivant: In r²SCAN charge +3 lies 0.44 eV lower, by its relaxation alone, once the defect has moved to a site nearby, which isn't counted here. With the passivant: In HSE06 these atoms have left their sites in the clean stack, by up to 2.1 Å: in charge +3, O268. The energies and levels of such a charge include that rearrangement. With the passivant: In HSE06's charge +3 the stack has rebonded well beyond the defect, and an atom over 5 Å away has moved by over 1 Å. Its energy and levels include that rearrangement.", "HSE06": 0.69, "HISS": 1.22, "TASK": -0.68, "r²SCAN": -0.25}], "agreement": {"margin": 0.05, "HISS against HSE06": {"on_each_member's_sign": {"agree": 2, "disagree": 0}, "on_each_pair's_order": {"agree": 1, "disagree": 0}, "mean_difference": 0.455, "mean_absolute_difference_as_percent_of_the_mean_size": 46.0, "mean_absolute_difference_in_changes_between_members_as_percent_of_their_mean_size": 25.0}, "TASK against HSE06": {"on_each_member's_sign": {"agree": 1, "disagree": 1}, "on_each_pair's_order": {"agree": 1, "disagree": 0}, "mean_difference": -1.22, "mean_absolute_difference_as_percent_of_the_mean_size": 123.2, "mean_absolute_difference_in_changes_between_members_as_percent_of_their_mean_size": 50.0}, "r²SCAN against HSE06": {"on_each_member's_sign": {"agree": 1, "disagree": 1}, "on_each_pair's_order": {"agree": 1, "disagree": 0}, "mean_difference": -0.92, "mean_absolute_difference_as_percent_of_the_mean_size": 92.9, "mean_absolute_difference_in_changes_between_members_as_percent_of_their_mean_size": 6.7}}}]}